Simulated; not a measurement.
{"material": "Ta₃Sn on AlGaN₂(0001)", "family": "contacts to nitride semiconductors", "design": {"semiconductor": "AlGaN2", "face": "(0001)", "contact": "Ta3Sn"}, "name": "Ta₃Sn on AlGaN₂(0001)", "semiconductor": "AlGaN2", "semiconductor_face": "(0001)", "contact": "Ta3Sn", "contact_structure": "relaxed from COD 4123983", "contact_space_group": "Pm-3n", "spin": "none, so any magnetic order is left out", "terminating_element": null, "segregated_element": null, "method": "Periodic cells of alternating semiconductor and contact, each with two interfaces and its own orientation of the contact, which takes the strain. The learned potential PET-MAD chose each cell's endings and arrangement. Our DFT code then relaxed all but the semiconductor's middle in r²SCAN (PAW, 480 eV). A barrier joins r²SCAN's Fermi level to the bulk's HSE06 band edges through the electrostatic potential in that middle, with spin–orbit coupling in the valence edge. It is the named face's, and the interface energy is the mean of that face's and the opposite one's. The interface energy is against the bulk semiconductor and the strained contact, whose strain energy is the learned potential's, at the chemical potentials given, which are in the middle of any range that is left free, and against the pure element for any added atoms. That with no reservoir has each cell at the potentials that favour it least, of those that the two crystals allow with the difference between the two mixed elements held as given. A relaxation has settled once its forces are under 0.12 eV/Å and the next step promises under 0.03 eV, or once they are under 0.35 eV/Å and two steps have gained under 0.03 eV.", "check_against_measurements": {"summary": "This method failed its comparison with measurements on such contacts. Against published electron barriers of 13 contacts on GaN and AlN, it was 1.16 eV off (root mean square), though studies of n-type and p-type layers differ by more than that among themselves. Within one study, the difference between two contacts was 1.00 eV off, which is worse than the 0.42 eV of predicting none. AlGaN₂, BN, most compounds and interface energies are unchecked. That comparison came before the search was made to favour stoichiometric faces, and a rerun of most of its cases was still worse than predicting none. The calculated gaps of GaN and AlN are 3.15 and 5.61 eV, against a measured 3.43 (Liu et al., MRS Proceedings) and 6.02 (Physical Review B 82, 075208, 2010). So these values are this method's, and aren't known to be a real contact's.", "properties": {}}, "notes": ["across this face the ordered alloy is a stack of pure planes, and each face is tried with only three of its four endings, so which parent compound's layer the contact meets, and a surplus of up to a plane, needn't be a preference", "on this polar face the barrier is rough, as the potential's slope in the semiconductor's middle is followed in a straight line to the face", "every interface is clean and at 0 K; the search lets the outer 3 to 4 Å of each crystal mix, which for a reactive metal can take up most or all of the contact, as that may be only 11 Å thick", "the search is short and can miss the lowest arrangement, and the barriers have no image lowering or band bending", "the k-mesh is shifted to leave out the zone's centre, so states at a band's very edge aren't sampled; a negative barrier means that the Fermi level lies in the band, and its size is rough", "VASP supplied the band edges' small steps from the k-mesh to the true extrema, and the spin–orbit shift", "the two mixed elements' chemical potentials differ as the energies of formation of AlN and GaN do, or as nearly as the contact allows", "in choosing the cells, any more or less N than a stoichiometric face has was priced at whichever end of the semiconductor's range of chemical potentials favours it least", "AlGaN₂ is an ordered crystal, which stands for the alloy with equal parts", "the search could add or remove outer atoms, so the element that meets the contact needn't be the one that usually ends this face"], "caution": "Some of these results are doubtful; see the notes after them.", "electron_barrier_eV": 0.76, "hole_barrier_eV": 3.43, "hse06_band_gap_eV": 4.18, "interface_energy_J_per_m2": 0.43, "interface_energy_with_no_reservoir_J_per_m2": 1.14, "values_are": "means over the cells", "cells_without_a_result": 0, "barrier_standard_error_eV": 0.27, "barrier_standard_error_is": "from the 0.27 eV by which such a contact's cells usually scatter", "chemical_potentials_against_the_elements_eV": {"Al": -2.6, "Ga": -0.65, "N": -0.65, "Ta": -0.08, "Sn": -0.23}, "cells": [{"contact_face": "(210)", "contact_strains_percent": [6.3, 2.9], "area_angstrom2": 68.5, "formula": "Al32Ga32N73Sn11Ta36", "electron_barrier_eV": 0.76, "hole_barrier_eV": 3.43, "interface_energy_J_per_m2": 0.43, "rough_electron_barrier_at_the_opposite_face_eV": 1.64, "k_mesh": [6, 2, 1], "largest_force_eV_per_angstrom": 0.116, "relaxation_settled": true, "thickest_mixed_layer_angstrom": 1.6, "contact_atoms": 47, "contact_atoms_over_3.6_angstrom_from_the_semiconductors": 25, "structure_from_the_learned_potential": {"lattice_angstrom": [[0.0, 5.448, 0.0], [-12.582, 0.0, 0.0], [-3.955, 2.615, 35.163]], "species": ["Ta", "Sn", "Ta", "Ta", "Ta", "Ta", "Ta", "Sn", "Ta", "Ta", "Sn", "Ta", "Ta", "Ta", "Ta", "N", "N", "N", "N", "N", "N", "N", "N", "Ga", "Ga", "Ga", "Ga", "Ga", "Ga", "Ga", "Ga", "N", "N", "N", "N", "N", "N", "N", "N", "Al", "Al", "Al", "Al", "Al", "Al", "Al", "Al", "N", "N", "N", "N", "N", "N", "N", "N", "Ga", "Ga", "Ga", "Ga", "Ga", "Ga", "Ga", "Ga", "N", "N", "N", "N", "N", "N", "N", "N", "Al", "Al", "Al", "Al", "Al", "Al", "Al", "Al", "N", "N", "N", "N", "N", "N", "N", "N", "Ga", "Ga", "Ga", "Ga", "Ga", "Ga", "Ga", "Ga", "N", "N", "N", "N", "N", "N", "N", "N", "Al", "Al", "Al", "Al", "Al", "Al", "Al", "Al", "N", "N", "N", "N", "N", "N", "N", "N", "Ga", "Ga", "Ga", "Ga", "Ga", "Ga", "Ga", "Ga", "Al", "N", "N", "Al", "N", "N", "N", "N", "N", "N", "Al", "Al", "Al", "Al", "Al", "Al", "N", "N", "N", "N", "N", "N", "Ta", "Ta", "Ta", "Ta", "Sn", "Ta", "N", "Ta", "N", "Sn", "N", "Ta", "Ta", "Ta", "Ta", "Ta", "Sn", "Sn", "Ta", "Ta", "Ta", "Ta", "Ta", "Sn", "Ta", "Ta", "Sn", "Ta", "Ta", "Ta", "Ta", "Sn", "Ta", "Ta", "Sn"], "cartesian_positions_angstrom": [[-4.444, 4.775, -15.343], [-3.221, 2.032, -14.988], [-9.422, 3.649, -14.855], [-9.562, 0.925, -14.828], [-0.156, 2.152, -14.754], [-6.261, 2.232, -14.681], [-1.949, 4.77, -14.2], [-6.851, 4.996, -13.607], [-12.148, 5.255, -12.826], [-8.032, 2.333, -12.605], [-10.955, 2.553, -12.601], [-4.441, 3.132, -12.572], [-1.744, 2.324, -12.525], [-3.888, 0.431, -12.515], [-9.43, 5.217, -12.34], [-12.573, 5.422, -10.717], [-7.852, 2.708, -10.567], [-3.222, 0.054, -10.569], [-1.548, 2.713, -10.537], [-4.743, 2.783, -10.561], [-6.273, 0.014, -10.51], [-10.994, 2.675, -10.424], [-9.438, 5.406, -10.348], [-1.6, 4.58, -10.007], [-6.278, 1.784, -9.873], [-12.568, 1.752, -9.862], [-3.173, 1.861, -9.842], [-7.771, 4.523, -9.828], [-11.069, 4.498, -9.811], [-9.409, 1.816, -9.782], [-4.773, 4.585, -9.794], [-1.576, 4.553, -8.004], [-3.15, 1.829, -7.918], [-0.009, 1.795, -7.92], [-6.283, 1.828, -7.906], [-11.035, 4.532, -7.883], [-7.852, 4.526, -7.882], [-9.423, 1.815, -7.859], [-4.707, 4.542, -7.872], [-1.571, 2.742, -7.351], [-6.289, 0.01, -7.302], [-3.131, 0.002, -7.33], [-9.435, 5.432, -7.312], [-11.017, 2.71, -7.303], [-0.024, 5.439, -7.313], [-4.722, 2.728, -7.298], [-7.848, 2.722, -7.285], [-9.441, -0.007, -5.431], [-11.017, 2.719, -5.428], [-6.29, 5.452, -5.424], [-7.861, 2.722, -5.413], [-3.137, 5.453, -5.447], [-4.715, 2.725, -5.425], [-0.012, -0.002, -5.436], [-1.573, 2.734, -5.462], [-11.015, 4.538, -4.755], [-12.591, 1.817, -4.758], [-7.864, 4.541, -4.75], [-9.439, 1.811, -4.753], [-4.713, 4.546, -4.756], [-6.287, 1.818, -4.745], [-1.576, 4.539, -4.752], [-3.139, 1.82, -4.759], [-11.009, 4.54, -2.798], [-12.582, 1.816, -2.798], [-7.864, 4.54, -2.798], [-9.436, 1.816, -2.798], [-4.718, 4.54, -2.798], [-6.291, 1.816, -2.798], [-1.573, 4.54, -2.798], [-3.145, 1.816, -2.798], [-9.436, 0.0, -2.226], [-11.009, 2.724, -2.226], [-6.291, 5.448, -2.226], [-7.864, 2.724, -2.226], [-3.145, 5.448, -2.226], [-4.718, 2.724, -2.226], [0.0, 0.0, -2.226], [-1.573, 2.724, -2.226], [-9.436, 0.0, -0.334], [-11.009, 2.724, -0.334], [-6.291, 5.448, -0.334], [-7.864, 2.724, -0.334], [-3.145, 5.448, -0.334], [-4.718, 2.724, -0.334], [0.0, 0.0, -0.334], [-1.573, 2.724, -0.334], [-11.009, 4.54, 0.334], [-12.582, 1.816, 0.334], [-7.864, 4.54, 0.334], [-9.436, 1.816, 0.334], [-4.718, 4.54, 0.334], [-6.291, 1.816, 0.334], [-1.573, 4.54, 0.334], [-3.145, 1.816, 0.334], [-11.009, 4.54, 2.3], [-12.582, 1.816, 2.3], [-7.864, 4.54, 2.3], [-9.436, 1.816, 2.3], [-4.718, 4.54, 2.3], [-6.291, 1.816, 2.3], [-1.573, 4.54, 2.3], [-3.145, 1.816, 2.3], [-9.436, 0.0, 2.872], [-11.009, 2.724, 2.872], [-6.291, 5.448, 2.872], [-7.864, 2.724, 2.872], [-3.145, 5.448, 2.872], [-4.718, 2.724, 2.872], [0.0, 0.0, 2.872], [-1.573, 2.724, 2.872], [-9.446, -0.018, 4.774], [-11.01, 2.729, 4.872], [-6.308, 5.438, 4.832], [-7.874, 2.707, 4.772], [-3.115, 5.467, 4.776], [-4.699, 2.717, 4.75], [-0.012, 0.004, 4.785], [-1.581, 2.753, 4.78], [-11.03, 4.591, 5.435], [-12.641, 1.808, 5.408], [-7.909, 4.502, 5.402], [-9.413, 1.771, 5.41], [-4.667, 4.528, 5.338], [-6.27, 1.855, 5.361], [-1.568, 4.549, 5.476], [-3.13, 1.83, 5.438], [-6.28, 5.432, 7.47], [-4.705, 4.534, 7.303], [-6.26, 1.814, 7.345], [-11.011, 2.708, 7.522], [-0.03, 1.838, 7.415], [-9.442, 1.736, 7.43], [-1.568, 4.587, 7.479], [-7.862, 4.479, 7.44], [-11.019, 4.551, 7.48], [-3.13, 1.857, 7.408], [-4.716, 2.755, 7.945], [-3.186, 5.484, 7.937], [-7.844, 2.619, 7.968], [-1.568, 2.776, 8.055], [-0.019, 0.063, 8.088], [-9.412, 5.37, 8.111], [-4.682, 2.995, 9.791], [-7.852, 2.187, 9.743], [-3.539, 0.147, 9.772], [-1.592, 2.772, 9.952], [0.085, 0.338, 9.956], [-9.333, 4.988, 9.983], [-3.276, 1.909, 10.668], [-4.754, 4.561, 10.976], [-8.031, 3.664, 11.014], [-11.093, 5.005, 11.056], [-1.836, 4.589, 11.31], [-8.289, 0.942, 11.23], [-6.639, 5.148, 11.241], [-0.522, 1.673, 11.514], [-11.942, 3.377, 11.873], [-5.642, 2.071, 12.534], [-9.125, 2.56, 12.182], [-10.838, 1.96, 13.018], [-3.287, 3.438, 13.466], [-6.265, 4.808, 13.415], [-3.134, 0.715, 13.416], [-12.478, 4.788, 13.5], [-9.365, 4.955, 13.669], [-0.768, 2.05, 14.646], [-8.195, 2.224, 14.052], [-5.736, 2.087, 15.352], [-1.44, 4.783, 15.738], [-10.844, 3.418, 15.762], [-10.858, 0.736, 15.821], [-4.457, 4.813, 15.785], [-7.492, 4.784, 15.842], [-3.222, 2.068, 16.303], [-8.329, 2.066, 16.934], [-0.806, 2.079, 17.583], [-9.07, 4.797, 18.046], [-5.774, 3.403, 18.036], [-5.807, 0.697, 18.058], [-12.105, 4.793, 18.075], [-2.632, 4.796, 18.148], [-10.85, 2.063, 18.594], [-3.39, 2.067, 19.277]]}, "structure_relaxed_in_r2scan": {"lattice_angstrom": [[0.0, 5.448, 0.0], [-12.582, 0.0, 0.0], [-4.179, 2.681, 35.24]], "species": ["Ta", "Sn", "Ta", "Ta", "Ta", "Ta", "Ta", "Sn", "Ta", "Ta", "Sn", "Ta", "Ta", "Ta", "Ta", "N", "N", "N", "N", "N", "N", "N", "N", "Ga", "Ga", "Ga", "Ga", "Ga", "Ga", "Ga", "Ga", "N", "N", "N", "N", "N", "N", "N", "N", "Al", "Al", "Al", "Al", "Al", "Al", "Al", "Al", "N", "N", "N", "N", "N", "N", "N", "N", "Ga", "Ga", "Ga", "Ga", "Ga", "Ga", "Ga", "Ga", "N", "N", "N", "N", "N", "N", "N", "N", "Al", "Al", "Al", "Al", "Al", "Al", "Al", "Al", "N", "N", "N", "N", "N", "N", "N", "N", "Ga", "Ga", "Ga", "Ga", "Ga", "Ga", "Ga", "Ga", "N", "N", "N", "N", "N", "N", "N", "N", "Al", "Al", "Al", "Al", "Al", "Al", "Al", "Al", "N", "N", "N", "N", "N", "N", "N", "N", "Ga", "Ga", "Ga", "Ga", "Ga", "Ga", "Ga", "Ga", "Al", "N", "N", "Al", "N", "N", "N", "N", "N", "N", "Al", "Al", "Al", "Al", "Al", "Al", "N", "N", "N", "N", "N", "N", "Ta", "Ta", "Ta", "Ta", "Sn", "Ta", "N", "Ta", "N", "Sn", "N", "Ta", "Ta", "Ta", "Ta", "Ta", "Sn", "Sn", "Ta", "Ta", "Ta", "Ta", "Ta", "Sn", "Ta", "Ta", "Sn", "Ta", "Ta", "Ta", "Ta", "Sn", "Ta", "Ta", "Sn"], "cartesian_positions_angstrom": [[-4.406, 4.682, -15.347], [-3.22, 1.939, -14.938], [-9.282, 3.459, -14.891], [-9.486, 0.741, -14.921], [-0.13, 1.974, -14.691], [-6.236, 2.103, -14.729], [-1.922, 4.669, -14.15], [-6.853, 4.879, -13.703], [-12.049, 5.166, -12.893], [-7.969, 2.098, -12.622], [-10.822, 2.398, -12.61], [-4.466, 3.12, -12.607], [-1.776, 2.251, -12.501], [-3.924, 0.377, -12.475], [-9.404, 5.211, -12.297], [-12.574, 5.417, -10.715], [-7.864, 2.712, -10.57], [-3.208, 0.053, -10.541], [-1.552, 2.694, -10.515], [-4.733, 2.782, -10.551], [-6.263, 0.033, -10.429], [-11.006, 2.689, -10.377], [-9.436, 5.415, -10.302], [-1.582, 4.566, -10.011], [-6.284, 1.816, -9.867], [-12.562, 1.744, -9.87], [-3.18, 1.861, -9.83], [-7.771, 4.518, -9.835], [-11.078, 4.509, -9.83], [-9.412, 1.83, -9.786], [-4.759, 4.572, -9.796], [-1.575, 4.55, -7.973], [-3.155, 1.828, -7.888], [-0.015, 1.792, -7.9], [-6.287, 1.843, -7.876], [-11.04, 4.539, -7.866], [-7.855, 4.528, -7.861], [-9.424, 1.823, -7.834], [-4.702, 4.54, -7.849], [-1.571, 2.74, -7.352], [-6.29, 0.014, -7.321], [-3.128, 0.001, -7.33], [-9.439, 5.438, -7.326], [-11.02, 2.715, -7.32], [-0.023, 5.439, -7.315], [-4.723, 2.732, -7.291], [-7.855, 2.728, -7.282], [-9.441, -0.006, -5.421], [-11.018, 2.721, -5.42], [-6.289, 5.454, -5.419], [-7.862, 2.724, -5.394], [-3.137, 5.454, -5.43], [-4.714, 2.726, -5.404], [-0.011, -0.0, -5.42], [-1.573, 2.734, -5.445], [-11.014, 4.538, -4.767], [-12.589, 1.817, -4.767], [-7.864, 4.545, -4.761], [-9.442, 1.812, -4.766], [-4.715, 4.548, -4.766], [-6.289, 1.817, -4.754], [-1.575, 4.54, -4.76], [-3.138, 1.82, -4.766], [-11.009, 4.54, -2.798], [-12.582, 1.816, -2.798], [-7.864, 4.54, -2.798], [-9.436, 1.816, -2.798], [-4.718, 4.54, -2.798], [-6.291, 1.816, -2.798], [-1.573, 4.54, -2.798], [-3.145, 1.816, -2.798], [-9.436, 0.0, -2.226], [-11.009, 2.724, -2.226], [-6.291, 5.448, -2.226], [-7.864, 2.724, -2.226], [-3.145, 5.448, -2.226], [-4.718, 2.724, -2.226], [0.0, 0.0, -2.226], [-1.573, 2.724, -2.226], [-9.436, 0.0, -0.334], [-11.009, 2.724, -0.334], [-6.291, 5.448, -0.334], [-7.864, 2.724, -0.334], [-3.145, 5.448, -0.334], [-4.718, 2.724, -0.334], [0.0, 0.0, -0.334], [-1.573, 2.724, -0.334], [-11.009, 4.54, 0.334], [-12.582, 1.816, 0.334], [-7.864, 4.54, 0.334], [-9.436, 1.816, 0.334], [-4.718, 4.54, 0.334], [-6.291, 1.816, 0.334], [-1.573, 4.54, 0.334], [-3.145, 1.816, 0.334], [-11.009, 4.54, 2.3], [-12.582, 1.816, 2.3], [-7.864, 4.54, 2.3], [-9.436, 1.816, 2.3], [-4.718, 4.54, 2.3], [-6.291, 1.816, 2.3], [-1.573, 4.54, 2.3], [-3.145, 1.816, 2.3], [-9.436, 0.0, 2.872], [-11.009, 2.724, 2.872], [-6.291, 5.448, 2.872], [-7.864, 2.724, 2.872], [-3.145, 5.448, 2.872], [-4.718, 2.724, 2.872], [0.0, 0.0, 2.872], [-1.573, 2.724, 2.872], [-9.41, -0.024, 4.789], [-11.003, 2.725, 4.808], [-6.308, 5.447, 4.749], [-7.868, 2.732, 4.784], [-3.116, 5.457, 4.75], [-4.722, 2.714, 4.726], [-0.006, -0.003, 4.791], [-1.574, 2.764, 4.768], [-11.001, 4.569, 5.442], [-12.62, 1.82, 5.403], [-7.824, 4.531, 5.512], [-9.409, 1.783, 5.428], [-4.71, 4.54, 5.337], [-6.282, 1.813, 5.405], [-1.586, 4.561, 5.511], [-3.149, 1.829, 5.396], [-6.082, 5.511, 7.966], [-4.693, 4.52, 7.219], [-6.27, 1.816, 7.342], [-11.013, 2.697, 7.647], [-0.036, 1.85, 7.372], [-9.452, 1.742, 7.426], [-1.609, 4.6, 7.564], [-7.752, 4.516, 7.537], [-10.999, 4.536, 7.452], [-3.156, 1.856, 7.311], [-4.728, 2.763, 7.899], [-3.294, 5.528, 7.973], [-7.83, 2.617, 8.028], [-1.632, 2.725, 8.007], [0.01, 0.068, 8.08], [-9.367, 5.362, 8.14], [-4.719, 3.241, 9.692], [-7.942, 2.057, 9.778], [-4.542, 0.548, 9.447], [-1.802, 2.298, 9.815], [0.393, 0.458, 9.865], [-9.336, 4.852, 9.979], [-3.545, 1.987, 10.653], [-4.839, 4.728, 10.921], [-8.106, 3.518, 11.09], [-11.047, 4.907, 11.065], [-2.137, 4.781, 11.603], [-8.398, 0.821, 11.36], [-6.762, 5.007, 11.408], [-0.528, 1.648, 11.202], [-11.975, 3.212, 11.738], [-5.816, 2.171, 12.637], [-9.253, 2.488, 12.265], [-10.976, 1.777, 13.044], [-3.413, 3.405, 13.661], [-6.387, 4.903, 13.526], [-3.57, 0.665, 13.685], [-12.564, 4.556, 13.48], [-9.496, 4.81, 13.736], [-0.916, 1.854, 14.659], [-8.377, 2.014, 14.148], [-5.912, 1.988, 15.468], [-1.605, 4.618, 15.789], [-11.025, 3.33, 15.753], [-10.946, 0.645, 15.894], [-4.647, 4.697, 15.98], [-7.672, 4.75, 15.947], [-3.4, 1.983, 16.403], [-8.498, 2.028, 17.016], [-0.97, 2.001, 17.634], [-9.241, 4.752, 18.103], [-6.005, 3.344, 18.156], [-6.02, 0.636, 18.173], [-12.27, 4.69, 18.076], [-2.774, 4.732, 18.257], [-11.033, 1.927, 18.62], [-3.573, 1.974, 19.353]]}}], "notes_on_the_results": {"notes": ["in cell 1 one or more of the contact's atoms have at least four N neighbours, as in their nitride, which the mixed layer's thickness can miss; the barrier is that of this reacted interface", "in cell 1 the two interfaces together hold much more N than the semiconductor's formula gives, as the search could add and remove atoms; a real contact with less N to draw on could have another barrier", "in its cell the two crystals have mixed, so the interface isn't abrupt: the barrier there is that of the mixed layer found, and not of the contact's own crystal and face, and the interface energy includes the heat of that reaction, as far as this thin cell and short search let it go", "the search could add or remove atoms at the chemical potentials given, as if from a reservoir, and the interface energy includes what that gained; had the two crystals been their only source, with pure elements left over or the alloy's proportions shifted, the same cells would give 1.14 J/m², or less if those elements reacted in turn"]}, "run_times": ["structure search with the learned potential PET-MAD (184 atoms): 1,027 s on 16 vCPUs (AMD EPYC).", "r²SCAN relaxation in our DFT code (184 atoms): 501 s on 16 vCPUs (AMD EPYC).", "r²SCAN single point in our DFT code (184 atoms): 728 s on 16 vCPUs (AMD EPYC)."]}